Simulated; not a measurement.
{"step": "SiFCH3* → CH3* + SiF*", "face": "MnP-type RhSi(011)", "about": "Part of a network of reactions for the thermal atomic layer deposition of RhSi on itself. The slab was cut from the crystal at rev-vdW-DF2's lattice (a = 5.570, b = 3.107, c = 6.393 Å), and is 7.0 Å thick, with its lowest 50% of atoms held and Si outermost. In rev-vdW-DF2 it had the lowest surface energy of 38 endings of 9 low-index faces that aren't polar, each in its smallest cell, at chemical potentials midway between those of the film's equilibria with its two neighbouring solids. In rev-vdW-DF2's tests of this slab with Cl, CO and an adatom, a finer k-mesh than the energies' moved an energy of adsorption by up to 0.02 eV (1.2%), and more held layers by 0.05 eV (3.8%), where the percentages are of those energies' mean size. The film is taken to be this form of the crystal, though it may grow in another, or be amorphous.", "method": "Plane-wave PAW DFT in our DFT code. rev-vdW-DF2 made the structures and vibrations, from starts that learned potentials proposed, and r²SCAN+rVV10, optB88-vdW and RPBE are single points on those structures. optB88-vdW is close kin to rev-vdW-DF2, so their agreement shows little, and RPBE has no dispersion, so it binds large fragments too weakly. A star marks what is adsorbed. Each fragment is alone in its cell on a clean face, where a film that grows is crowded and rough. Energies are electronic, with no zero-point energy unless they say so. The slab is Rh48Si48, with its lowest 48 atoms held, in a cell of 1.58 nm² by 25 Å, with a dipole correction. Its k-mesh is 2×2 shifted for structures and 2×2 shifted for energies, which are extrapolated from a Gaussian smearing of 0.2 eV. Each energy had a search for lower electronic states. rev-vdW-DF2's also tested for a magnet, and the other methods have spin only where it found one. Wavenumbers are with the slab held still, so by the reduced mass the stretch of a bond to one of its atoms is too low, by up to about half where that atom is much the lighter. Reactants and products are each at their lowest found, and apart, from runs that aren't among those timed here. Atoms count as bonded within 1.22 times the sum of their covalent radii plus 0.1 Å, and hollows of different stacking aren't told apart.", "search": "The learned potential PET-MAD began 18 scans and 40 guesses with the bonds half made, and refined the lowest, which it also tried at 24 other places. Another learned potential climbed from 32 copies of the lowest tops. DFT tried 3 of the lowest paths, and a lower one may exist. Moves between sites and conformers are taken to be faster than the step. One calculator jumped between all these structures, which is the likely cause of any warning on its trajectory's energy.", "known_errors": ["Against 15 barriers of small molecules on Ru, Rh, Ir and NiAl, derived from measurements (three are those of functionals that match molecular beams, one of them RPBE), the mean absolute error was 0.41 eV (46% of the mean size) in rev-vdW-DF2, 0.50 (55%) in r²SCAN+rVV10, 0.35 (39%) in optB88-vdW and 0.16 (18%) in RPBE. On average rev-vdW-DF2 put the 7 from the gas 0.56 eV (77%) too low, the 5 splittings on the surface 0.29 eV (31%) too low and the 3 recombinations 0.28 eV (22%) too high. In rev-vdW-DF2, 29 differences between them of over 0.2 eV (0.87 on average) were 58% off, and 86% had the right sign. So rev-vdW-DF2 missed our pass mark (0.2 eV and 25%, with differences under 50% off and 85% right in sign). RPBE met it. Trends between faces are barely tested. No measured case had a halogen, a precursor or a large ligand, or was on Mo or a silicide.", "A random 162 steps were searched again on PET-MAD alone, about three times as hard and from another seed. In rev-vdW-DF2 its top was over 0.1 eV lower (about 14% of a typical barrier) in 24, and that much higher in 11. Only 10 of the lower ones were converged saddles that lead to the products, and those were at most 0.5 eV lower.", "As a test of the program alone, VASP made r²SCAN+rVV10 single points on the same structures for 1099 steps of smaller fragments without spin. Its barriers differed from our DFT code's by a mean 0.004 eV (0.6% of their mean size), and by at most 0.03."], "outcome": "The top is a saddle that was converged on DFT's forces, with a negative curvature along its mode. DFT relaxations from its two sides gave the structures before and after it. Those could stop at 0.05 eV/Å, so either may be a shelf and no true minimum.", "top_above_the_reactants_eV": {"rev-vdW-DF2": 0.9, "r²SCAN+rVV10": 0.95, "optB88-vdW": 0.95, "RPBE": 0.9, "range": "0.05 eV, 5% of their mean size (0.05 eV without RPBE)"}, "reaction_energy_eV": {"rev-vdW-DF2": 0.12, "r²SCAN+rVV10": 0.17, "optB88-vdW": 0.13, "RPBE": -0.07, "range": "0.24 eV, 196% of their mean size (0.05 eV without RPBE)", "signs": "differ, but only by RPBE's"}, "rates": {"about": "By transition-state theory, at kT/h over the highest in free energy of the top and the two sides, with no tunnelling, diffusion or count of equivalent paths. Where two fragments meet, a constant is per site, and is to be multiplied by both coverages. The adsorbate's atoms vibrate harmonically on a rigid slab, with imaginary modes and those under 50 cm⁻¹ raised to that, which understates the entropy of what is loosely bound.", "°C": [200, 300, 400], "forward": {"rev-vdW-DF2_zero_point_change_to_the_top_eV": -0.05, "rev-vdW-DF2_prefactor_over_the_top_at_300_°C_per_s": "6.7e+12", "log10_rate_constant_per_s": {"rev-vdW-DF2": [3.7, 5.3, 6.5], "r²SCAN+rVV10": [3.2, 4.9, 6.1], "optB88-vdW": [3.2, 4.9, 6.1], "RPBE": [3.7, 5.3, 6.5], "range": [0.5, 0.4, 0.4], "range_without_RPBE": [0.5, 0.4, 0.4]}}, "backward": {"rev-vdW-DF2_zero_point_change_to_the_top_eV": -0.03, "rev-vdW-DF2_prefactor_over_the_top_at_300_°C_per_s": "2.7e+12", "log10_rate_constant_per_s": {"rev-vdW-DF2": [4.4, 5.8, 6.8], "r²SCAN+rVV10": [4.4, 5.8, 6.8], "optB88-vdW": [3.9, 5.4, 6.5], "RPBE": [2.3, 4.1, 5.3], "range": [2.1, 1.7, 1.5], "range_without_RPBE": [0.5, 0.4, 0.3]}}}, "in_rev-vdW-DF2": {"apart": {"SiFCH3*": "Si to 2 Rh", "CH3*": "C to 1 Si", "SiF*": "Si to 3 Rh and 2 Si"}, "along_the_path": {"before": {"eV_against_the_top_on_the_structures_mesh": -0.89, "parting_C1–Si5_Å": 1.87, "bonded": "Si to 2 Rh"}, "top": {"eV_against_the_top_on_the_structures_mesh": 0.0, "parting_C1–Si5_Å": 2.2, "bonded": "C to 1 Si; Si to 2 Rh and 1 Si"}, "after": {"eV_against_the_top_on_the_structures_mesh": -0.41, "parting_C1–Si5_Å": 3.25, "bonded": "C to 1 Si; Si to 2 Rh"}}, "at_the_top": {"bonds_to_the_slab_Å": {"C1–Si(s)": [2.15], "Si5–Rh(s)": [2.3, 2.33], "Si5–Si(s)": [2.68]}, "own_bonds_Å": {"C1–H2": 1.1, "C1–H3": 1.1, "C1–H4": 1.11, "C1–Si5": 2.2, "Si5–F6": 1.62}, "bader_charge_e": 0.21, "bader_charges_e": {"C1": -0.77, "H2": 0.06, "H3": 0.06, "H4": 0.08, "Si5": 1.64, "F6": -0.86}, "work_function_eV": {"clean": 4.84, "with_it": 4.63}, "d_band_centre_of_the_bonded_atoms_when_clean_eV": -2.06, "largest_move_of_a_slab_atom_Å": 0.21, "wavenumbers_cm-1": "217i 9 94 110 158 209 274 315 391 567 699 820 1202 1368 1375 2895 2934 3018", "structure_Å": "C1 0.00 0.00 2.19; H2 -1.05 0.11 2.52; H3 0.70 0.39 2.94; H4 0.12 -1.10 2.21; Si5 -0.16 1.97 1.22; F6 0.39 2.69 2.55; Si(s) 0.68 -0.36 0.18; Rh(s) 0.98 1.91 -0.78; Rh(s) -1.64 2.88 -0.34"}}, "run_times": ["a search for a fragment's poses with the learned potential PET-MAD (102 atoms): 372 s on 16 vCPUs (AMD EPYC).", "a search for a step's saddles with the learned potential PET-MAD (102 atoms): 782 s on 16 vCPUs (AMD EPYC).", "rev-vdW-DF2 search for a saddle and its ends in our DFT code, with the learned potential PET-MAD choosing the steps (102 atoms): 1,842 s on 16 vCPUs (Intel Xeon).", "rev-vdW-DF2 relaxation of a slab in our DFT code (96 atoms): 34 s on 16 vCPUs (AMD EPYC).", "rev-vdW-DF2 single point on a slab in our DFT code, with a search for lower electronic states, 3 runs (96 to 102 atoms): 30 to 845 s each on 16 vCPUs (AMD EPYC, Intel Xeon).", "r²SCAN+rVV10 single point on a slab in our DFT code, with a search for lower electronic states, 2 runs (96 to 102 atoms): 138 to 144 s each on 16 vCPUs (AMD EPYC).", "optB88-vdW single point on a slab in our DFT code, with a search for lower electronic states, 2 runs (96 to 102 atoms): 26 to 140 s each on 16 vCPUs (AMD EPYC, Intel Xeon).", "RPBE single point on a slab in our DFT code, with a search for lower electronic states, 2 runs (96 to 102 atoms): 19 to 120 s each on 16 vCPUs (AMD EPYC, Intel Xeon).", "searches for saddles and their ends with a learned potential, and not DFT (102 atoms): 22 s on one shared H100.", "rev-vdW-DF2 force constants of an adsorbate by finite differences in our DFT code (102 atoms): 2,376 s on 16 vCPUs (Intel Xeon)."]}